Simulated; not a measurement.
{"formula": "CaY2S4", "space_group": "Pnma", "property": "electronic permittivity and Born charges", "method": {"name": "HSE06 perturbation theory, with the ions held, on the structure from r²SCAN", "program": "dft", "known_error": "In our tests of HSE06 on 19 crystals without moments, the electronic permittivity was typically 2% from the measured one, and at worst 35% too low."}, "notes": ["Those differ slightly, which adds to the error of any difference between the runs, and can by itself fail a check.", "The indices and the reflectance, at normal incidence, hold well below the gap and above the vibrations, and the polarisability is by Clausius and Mossotti's relation. A single permittivity is a mean over directions, and the single index and the reflectance follow from the mean electronic permittivity. The principal indices are listed lowest first, and the birefringence is their spread.", "Tensors have x along a and y in the plane of a and b, and a Born tensor is that of the atom at its site's listed position, with a row for each direction of the field. An element's sites are numbered in the structure's order.", "The structure's stability wasn't tested in HSE06.", "The remaining notes are on the crystal's structure and ground state.", "The gap in r²SCAN is typically 20 to 30% too narrow, by our tests."], "caution": "Some of these results are doubtful; see the notes after them.", "values": {"electronic_permittivity": 5.28, "refractive_index": 2.3, "principal_refractive_indices": [2.247, 2.304, 2.339], "birefringence": 0.091, "reflectance_below_the_gap": 0.155, "electronic_polarisability_Å3_per_formula_unit": 23.3, "electronic_permittivity_tensor": [[5.31, 0, 0], [0, 5.47, 0], [0, 0, 5.05]], "born_charges_e": [{"site": "Ca", "mean": 2.67, "tensor": [[2.67, 0, -0.1], [0, 2.56, 0], [-0.09, 0, 2.78]]}, {"site": "Y1", "mean": 3.67, "tensor": [[3.55, 0, -0.46], [0, 4.14, 0], [-0.44, 0, 3.32]]}, {"site": "Y2", "mean": 3.62, "tensor": [[3.86, 0, 0.54], [0, 4.03, 0], [0.51, 0, 2.96]]}, {"site": "S1", "mean": -2.52, "tensor": [[-2.58, 0, 0.48], [0, -2.97, 0], [0.3, 0, -2.0]]}, {"site": "S2", "mean": -2.44, "tensor": [[-2.58, 0, -0.03], [0, -2.76, 0], [-0.12, 0, -1.99]]}, {"site": "S3", "mean": -2.46, "tensor": [[-2.37, 0, 0.03], [0, -2.71, 0], [0.07, 0, -2.31]]}, {"site": "S4", "mean": -2.53, "tensor": [[-2.55, 0, 0.3], [0, -2.29, 0], [0.35, 0, -2.76]]}]}, "structure": {"cell": {"a": 12.997, "b": 3.898, "c": 13.133}, "sites": [["Ca", "4c", 0.1298, 0.25, 0.0819], ["Y", "4c", 0.3541, 0.25, 0.2967], ["Y", "4c", 0.3917, 0.25, 0.9168], ["S", "4c", 0.0288, 0.25, 0.8824], ["S", "4c", 0.2442, 0.25, 0.4744], ["S", "4c", 0.2821, 0.25, 0.737], ["S", "4c", 0.4672, 0.25, 0.1173]], "relaxed_in": "r²SCAN", "starting_structure": "a calculated one from the Materials Project"}, "ground_state": {"method": "r²SCAN", "program": "dft", "energy_above_hull_meV_per_atom": 0, "magnetic_order": "none"}, "notes_on_the_results": {"notes": ["The field's k-mesh was a little too coarse. So HSE06's response is corrected by two thirds of the change that r²SCAN shows from that mesh to a converged one, since HSE06's electronic permittivity changed by about that share in our tests. Uncorrected, the mean electronic permittivity is 5.15.", "The remaining notes are on the crystal's structure and ground state.", "Learned potentials relaxed some other structures of this formula and put them higher, and DFT didn't calculate them, so one may still be lower."]}, "run_times": {"this_property": ["HSE06 single point (28 atoms, 6 k-points): 23 s on 16 vCPUs (AMD EPYC).", "HSE06 DFPT permittivity and Born charges with their ground state (28 atoms, 6 k-points): 20 min on 32 vCPUs (AMD EPYC).", "r²SCAN DFPT permittivity and Born charges with their ground state (28 atoms, 6 k-points): 80 s on 16 vCPUs (AMD EPYC).", "r²SCAN DFPT permittivity and Born charges with their ground state (28 atoms, 24 k-points, further k-points of its own for the field's response): 6 s on one H100 GPU.", "Together these used 11 vCPU-hours and 6 s of an H100."]}}